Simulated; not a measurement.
{"formula": "Sb8Te9", "space_group": "R-3m", "property": "dilute substitutional solute", "of": {"solute": "Si"}, "method": {"name": "r²SCAN+rVV10 supercell, relaxed in a fixed cell and corrected for its strain", "program": "dft", "known_error": "In pure non-magnetic metals, plain r²SCAN missed 22 measured heats of solution by 0.13 eV on average and up to 0.5, 32 changes of volume by 0.6 Å³ and up to 3.8, with transition metals' the worst, and 18 bindings with a vacancy by 0.07 eV and up to 0.2, and all three heats at saturation were 0.3 to 0.7 eV too high; no compound was checked."}, "notes": ["One atom of Si took the place of one of Sb or Te in a supercell of 136 atoms that repeats every 11.4 Å, and the atoms were relaxed in the fixed cell. Each of nine unlike sites was calculated.", "An element's sites are numbered in the order in which the structure lists them.", "The values leave out spin–orbit coupling."], "caution": "Some of these results are doubtful; see the notes after them.", "values": {"replaces": "Sb", "site": ["Sb", "6c", 0, 0, 0.1179], "heat_of_solution_from_its_element_eV": 0.61, "chemical_potential_of_the_replaced_atom_for_that_heat_from_its_element_eV": -0.02, "heat_of_solution_at_saturation_eV": 0.66, "change_of_volume_Å3_per_solute_atom": -14.3}, "structure": {"cell": {"a": 4.293, "c": 103.94}, "sites": [["Sb", "6c", 0, 0, 0.1179], ["Sb", "6c", 0, 0, 0.174], ["Sb", "6c", 0, 0, 0.3523], ["Sb", "6c", 0, 0, 0.4133], ["Te", "3a", 0, 0, 0], ["Te", "6c", 0, 0, 0.0637], ["Te", "6c", 0, 0, 0.2343], ["Te", "6c", 0, 0, 0.2981], ["Te", "6c", 0, 0, 0.4676]], "relaxed_in": "r²SCAN+rVV10", "starting_structure": "a measured one from the Crystallography Open Database"}, "ground_state": {"method": "r²SCAN+rVV10", "program": "dft", "energy_above_hull_meV_per_atom": 0, "magnetic_order": "none"}, "notes_on_the_results": {"notes": ["Its heat of solution on Sb1 is 0.61 eV, counted from Si (space group Fd-3m). That is for the growth of the host that favours the solute most, with a chemical potential, counted from the element at 0 K, of −0.02 eV for Sb, in equilibrium with solid Sb₂Te₃ from the Materials Project. The heat would be 0.62 eV on Sb4, 0.69 eV on Sb3, 1.01 eV on Sb2, 1.09 eV on Te5, 1.24 eV on Te3, 1.35 eV on Te2, 1.48 eV on Te1 and 1.50 eV on Te4, in the growth that favours each. At saturation the heat on Sb1 is 0.66 eV, with chemical potentials, counted from the elements at 0 K, of −0.04 eV for Si and 0.00 eV for Sb, in equilibrium with elemental Sb and solid SbSiTe₃ from OQMD. That heat depends on how stable solid SbSiTe₃ really is, for which only a predicted structure was used. The higher the heat at saturation, the less dissolves.", "With the Si on Sb1, relaxing moves the nearest atoms: 6 Te by 0.07 to 0.17 Å inwards. The Si ends 0.10 Å off the site, and as nearest neighbours has 6 Te at 2.77 to 3.16 Å. By the cell's stress and the host's bulk modulus, each atom of Si would shrink the crystal by 14.3 Å³, or 44% of a mean atom's volume. This state has no moments, and no run started with one on the solute.", "On Sb4 the Si would change the volume by −16.6 Å³, and has 6 Te at 2.76 to 3.18 Å. On Sb3 it would change the volume by −18.5 Å³, and has 6 Te at 2.75 to 3.19 Å. On Sb2 it would change the volume by −16.0 Å³, and has 3 Sb at 2.69 Å. On Te5 it would change the volume by −20.7 Å³, and has 6 Sb at 2.71 to 3.36 Å.", "No site between the atoms was calculated. Each cell was relaxed again after the Si had been pushed 0.3 Å off its place, so that no symmetry could hold it. That gained no more than 0.02 eV. A lower form may still have been missed. Zero-point motion and the entropy of vibrations are left out.", "Only the neutral solute was calculated. The host's bands only touch or overlap slightly, so the real crystal may have a gap, and a charged solute may then cost less.", "The remaining notes are on the crystal's structure and ground state.", "The ground state's bands, in r²SCAN+rVV10, touch or overlap only slightly, and that functional can close a real gap.", "Spin–orbit coupling takes the ground state's density of states at the Fermi level from 0.01 to 0.03 per eV per atom."]}, "run_times": {"this_property": ["Choice of a supercell: 2 s on 16 vCPUs (AMD EPYC).", "r²SCAN+rVV10 single point (17 atoms, 120 k-points): 12 s on 16 vCPUs (AMD EPYC).", "r²SCAN+rVV10 single point, 22 runs: from 16 s (17 atoms, 120 k-points) to 7.7 min (136 atoms, 15 k-points) on 16 vCPUs, summing to 72 min.", "r²SCAN+rVV10 relaxation in a fixed cell, 27 runs (136 atoms, 4 k-points): from 77 s (6 steps) to 3.8 min (7 steps) on 16 vCPUs (AMD EPYC), summing to 79 min.", "Together these used 41 vCPU-hours.", "Its runs, timed or not, include those on the perfect crystal, but not any shared ones behind its elements' energies and its competing phases."]}}